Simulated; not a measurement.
{"formula": "Na3Ag5Cl8", "space_group": "R-3m", "property": "Bader charges", "method": {"name": "r²SCAN, with Bader's analysis of the density", "program": "our DFT code", "known_error": "In our tests on over 100 crystals, our DFT code's and VASP's mean charges of an element differed by 0.01 e in the median, and by about 0.3 e at most, in perchlorates, where our DFT code's match a calculation with all the electrons."}, "notes": ["A Bader charge is not an oxidation state: in a salt it's usually smaller, and in an alloy it also counts how the atoms share the space.", "Our own script averages the atoms' charges, and gives any maximum of the density on a bond between two like atoms of a non-metal or metalloid to those atoms.", "The remaining notes are on the crystal's structure and ground state.", "r²SCAN puts Cu's and Ag's filled d levels too high, so such a compound's gap is typically 1 to 2 eV too narrow, and can close."], "values": {"mean_charges_e": {"Na": 0.88, "Ag": 0.62, "Cl": -0.72}, "mean_basin_volumes_Å3": {"Na": 9.1, "Ag": 19.5, "Cl": 27.6}}, "structure": {"cell": {"a": 7.906, "c": 19.162}, "sites": [["Na", "9d", 0.5, 0, 0.5], ["Ag", "3a", 0, 0, 0], ["Ag", "3b", 0, 0, 0.5], ["Ag", "9e", 0.5, 0, 0], ["Cl", "6c", 0, 0, 0.2503], ["Cl", "18h", 0.1662, 0.8338, 0.5839]], "relaxed_in": "r²SCAN", "starting_structure": "a calculated one from the Alexandria database"}, "ground_state": {"method": "r²SCAN", "program": "our DFT code", "energy_above_hull_meV_per_atom": 6, "magnetic_order": "none"}, "run_times": {"this_property": ["Our DFT code, r²SCAN single point with Bader charges (16 atoms, 5×5×5 k-mesh): 13 s on 4 vCPUs (AMD EPYC)."]}}